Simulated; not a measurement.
{"material": "amorphous Al₆₈Ti₁₉Ba₁₃ oxide", "family": "amorphous high-κ oxides", "design": {"base": "Al", "second": "Ba", "second_percent": 13, "third": "Ti", "third_percent": 19, "fourth": null, "fourth_percent": 0, "nitrogen": 0}, "nominal_atomic_percent": {"Al": 26.88, "Ba": 5.14, "O": 60.47, "Ti": 7.51}, "method": "One cell of this glass, which learned potentials quenched from the melt and DFT then relaxed. One cell's values scatter about the glass's. Springs kept the hot anions from pairing. So fast a quench leaves more disorder than a real glass has, and the composition may really crystallise or unmix. VASP then calculated the cells in r²SCAN+rVV10 at one k-point, without spin. A learned potential proposes how the ions follow a strain or a field, and directions in which it slides are pinned. That can leave one cell's modulus a fifth too high. The moduli are Voigt's averages, an upper bound. Neighbours are counted within 1.32 times the cation's usual distance to its three nearest anions, and their means are over the cations. The mean bond length averages each kind of bond's median. The formation energy is from the elements' crystals and molecules, with no correction. The electrons' responses are plain r²SCAN's. The spectrum is of independent electrons on a finer mesh, with the empty bands raised by HSE06's shift. Tauc's line is fitted where α is 30,000 to 200,000 per cm, and no gap is given where it ends well below the cells' lowest transitions. The index is at 633 nm, from ε∞ in a finite field, with that spectrum's dispersion.", "check_against_measurements": {"summary": "Against measurements on dense films and bulk glasses of oxides and oxynitrides, this method's mean error, and its root-mean-square error in a change, were: density 1% low and 5% (45 cases); Young's modulus 18% low and 21% (29 cases); index 1% high and 3% (34 cases); dielectric constant κ 3% low and 37% (76 cases); Tauc gap 13% low and 23% (31 cases, and 1 with no value). Over amorphous materials of all sorts, they were 1% high and 2% for 50 bond lengths, and 1% high and 13% for 53 coordination numbers. No formation energy or thermal conductivity was compared.", "properties": {"density": {"bar": "met", "least_change_taken_as_resolved": "12%"}, "Young's modulus": {"bar": "missed, with an error in a change of 21% (23% among films), against a bar of 11% and 64% for predicting no change", "least_change_taken_as_resolved": "26%"}, "refractive index": {"bar": "missed, with an error in a change of 4.1% among films, against a bar of 3.5% and 19% for predicting no change", "least_change_taken_as_resolved": "7%"}, "dielectric constant κ": {"bar": "missed, with an error in a change of 37% (45% among films), against a bar of 15% and 90% for predicting no change", "least_change_taken_as_resolved": "57%"}, "Tauc gap": {"bar": "missed, with an error in a change of 23%, against a bar of 9% and 39% for predicting no change", "least_change_taken_as_resolved": "26%"}, "mean bond length": {"bar": "missed, with an error in a change of 2.7% among films, against a bar of 2% and 22% for predicting no change", "least_change_taken_as_resolved": "4%"}, "mean coordination number": {"bar": "missed, with an error in a change of 13% (15% among films), against a bar of 10% and 69% for predicting no change", "least_change_taken_as_resolved": "17%"}}}, "atoms_in_the_cell": {"Al": 28, "Ba": 5, "O": 63, "Ti": 8}, "density_g_per_cm3": 3.489, "youngs_modulus_gpa": 93.054, "mean_coordination": 4.707, "mean_bond_length_angstrom": 1.988, "formation_energy_ev_per_atom": -3.258, "bulk_modulus_gpa": 77.552, "shear_modulus_gpa": 35.79, "failures": [], "structure_from_the_learned_potential": {"cubic_cell_side_angstrom": 11.051, "positions_angstrom": {"Al": [[2.475, 2.761, 6.253], [2.001, 8.474, 4.903], [3.637, 3.887, 8.96], [8.497, 2.387, 10.907], [2.226, 9.848, 2.231], [7.316, 3.075, 4.434], [7.748, 4.705, 1.87], [8.603, 0.72, 2.552], [8.063, 7.573, 2.872], [5.848, 3.295, 0.046], [2.172, 1.151, 9.381], [0.692, 3.192, 10.498], [9.404, 5.222, 4.179], [8.833, 0.955, 8.149], [10.512, 9.455, 3.53], [10.744, 0.14, 9.947], [7.268, 0.009, 10.756], [5.011, 0.151, 8.566], [9.823, 4.732, 9.245], [7.643, 6.746, 10.728], [9.182, 9.277, 0.745], [6.157, 8.795, 1.245], [10.479, 3.126, 2.163], [1.64, 5.979, 8.915], [8.382, 0.383, 5.199], [0.58, 1.075, 6.965], [9.849, 3.247, 6.388], [6.208, 6.459, 8.116]], "Ba": [[0.279, 6.408, 1.015], [4.816, 0.104, 4.982], [5.066, 5.372, 5.24], [9.995, 7.391, 6.968], [3.055, 3.807, 2.272]], "O": [[7.593, 1.402, 3.864], [7.346, 7.779, 7.578], [2.867, 9.532, 3.819], [6.793, 4.188, 3.214], [1.383, 10.503, 9.313], [9.079, 6.154, 9.942], [9.485, 4.597, 2.497], [3.291, 5.579, 9.407], [3.609, 3.699, 7.238], [7.688, 8.532, 0.091], [8.855, 3.774, 5.006], [4.88, 7.736, 0.876], [5.782, 10.446, 0.715], [9.62, 8.445, 2.285], [5.258, 3.371, 9.411], [2.405, 8.835, 6.569], [9.215, 2.048, 1.562], [0.828, 7.432, 9.526], [2.647, 1.565, 4.808], [10.98, 5.515, 4.782], [9.671, 4.555, 7.533], [2.579, 6.818, 4.625], [10.513, 9.604, 10.758], [0.543, 4.828, 9.652], [8.462, 6.661, 4.279], [6.548, 10.555, 9.187], [6.127, 2.941, 5.655], [8.908, 0.684, 10.055], [4.951, 9.8, 7.442], [6.814, 1.688, 10.944], [2.712, 5.979, 0.999], [4.732, 2.285, 1.132], [6.159, 6.487, 9.851], [0.126, 2.257, 3.493], [7.774, 6.419, 1.487], [1.403, 6.058, 7.186], [2.413, 2.928, 9.805], [0.663, 10.546, 2.779], [2.572, 4.126, 4.97], [0.241, 8.447, 4.677], [0.696, 3.715, 1.149], [9.295, 10.703, 3.851], [7.555, 3.918, 0.341], [6.76, 8.678, 2.861], [3.279, 8.481, 9.455], [3.837, 0.517, 9.852], [0.539, 2.781, 6.348], [9.858, 3.238, 10.185], [10.6, 0.95, 8.325], [0.754, 1.394, 10.618], [7.684, 2.328, 8.273], [1.826, 8.764, 0.94], [6.433, 4.902, 7.39], [9.121, 1.509, 6.335], [8.75, 10.206, 7.815], [2.217, 1.322, 7.561], [5.056, 4.779, 0.749], [0.402, 0.095, 5.531], [4.734, 7.02, 7.258], [5.191, 1.392, 7.427], [7.152, 10.369, 5.828], [3.123, 0.203, 1.709], [8.27, 10.689, 1.245]], "Ti": [[1.099, 0.884, 4.105], [1.62, 8.922, 10.183], [6.149, 3.008, 7.606], [4.421, 0.636, 0.609], [1.596, 5.557, 5.441], [7.114, 9.574, 7.534], [3.718, 8.431, 7.689], [4.221, 6.244, 0.092]]}}, "structure_relaxed_by_dft": {"cubic_cell_side_angstrom": 11.047, "positions_angstrom": {"Al": [[2.466, 2.767, 6.242], [1.992, 8.482, 4.923], [3.641, 3.888, 8.943], [8.499, 2.39, 10.908], [2.229, 9.842, 2.228], [7.298, 3.065, 4.427], [7.733, 4.703, 1.867], [8.607, 0.716, 2.559], [8.059, 7.568, 2.87], [5.845, 3.298, 0.033], [2.179, 1.151, 9.371], [0.699, 3.193, 10.494], [9.392, 5.213, 4.177], [8.836, 0.95, 8.156], [10.508, 9.442, 3.529], [10.751, 0.137, 9.951], [7.274, 0.02, 10.763], [5.027, 0.155, 8.587], [9.819, 4.723, 9.231], [7.636, 6.743, 10.719], [9.174, 9.276, 0.746], [6.154, 8.791, 1.231], [10.475, 3.121, 2.173], [1.64, 5.984, 8.909], [8.38, 0.378, 5.2], [0.58, 1.072, 6.952], [9.842, 3.238, 6.377], [6.206, 6.457, 8.109]], "Ba": [[0.22, 6.394, 0.975], [4.786, 0.108, 5.063], [5.038, 5.373, 5.227], [9.98, 7.397, 6.99], [3.05, 3.823, 2.272]], "O": [[7.597, 1.397, 3.871], [7.347, 7.768, 7.584], [2.852, 9.539, 3.828], [6.773, 4.173, 3.203], [1.399, 10.493, 9.31], [9.076, 6.145, 9.937], [9.468, 4.586, 2.495], [3.292, 5.577, 9.379], [3.617, 3.696, 7.22], [7.682, 8.528, 0.082], [8.838, 3.763, 5.002], [4.871, 7.727, 0.898], [5.778, 10.441, 0.704], [9.613, 8.436, 2.282], [5.257, 3.365, 9.396], [2.435, 8.871, 6.574], [9.209, 2.048, 1.564], [0.813, 7.432, 9.514], [2.655, 1.581, 4.8], [10.974, 5.499, 4.758], [9.672, 4.548, 7.518], [2.572, 6.826, 4.65], [10.511, 9.608, 10.764], [0.542, 4.831, 9.644], [8.448, 6.651, 4.274], [6.572, 10.572, 9.19], [6.105, 2.928, 5.646], [8.913, 0.698, 10.057], [4.962, 9.793, 7.479], [6.811, 1.695, 10.948], [2.686, 5.985, 0.964], [4.719, 2.301, 1.115], [6.151, 6.494, 9.842], [0.133, 2.243, 3.492], [7.768, 6.416, 1.479], [1.402, 6.068, 7.185], [2.413, 2.934, 9.787], [0.657, 10.523, 2.765], [2.572, 4.131, 4.955], [0.234, 8.445, 4.696], [0.691, 3.718, 1.153], [9.294, 10.687, 3.858], [7.549, 3.924, 0.332], [6.77, 8.688, 2.841], [3.288, 8.445, 9.48], [3.843, 0.52, 9.856], [0.535, 2.781, 6.344], [9.86, 3.236, 10.178], [10.606, 0.924, 8.32], [0.768, 1.394, 10.617], [7.685, 2.322, 8.257], [1.841, 8.757, 0.936], [6.422, 4.898, 7.386], [9.135, 1.493, 6.336], [8.765, 10.183, 7.839], [2.217, 1.328, 7.551], [5.043, 4.789, 0.717], [0.435, 0.092, 5.516], [4.738, 7.029, 7.247], [5.188, 1.389, 7.437], [7.154, 10.372, 5.855], [3.124, 0.211, 1.722], [8.268, 10.69, 1.248]], "Ti": [[1.129, 0.872, 4.085], [1.625, 8.911, 10.181], [6.147, 3.001, 7.59], [4.423, 0.641, 0.617], [1.587, 5.552, 5.443], [7.125, 9.568, 7.55], [3.727, 8.431, 7.707], [4.202, 6.26, 0.075]]}}, "run_times": ["melt and quench on the learned potential PET-MAD-S 1.6 (with VASP's single points, to correct its pressure), 6 runs (96 to 104 atoms): 2,881 to 5,459 s each on 4 vCPUs (AMD EPYC, Intel Xeon).", "r²SCAN+rVV10 relaxation in VASP, 6 runs (96 to 104 atoms): 477 to 2,025 s each on 16 vCPUs (AMD EPYC, Intel Xeon).", "r²SCAN response to a field in VASP, 4 runs (96 to 99 atoms): 684 to 1,458 s each on 16 vCPUs (AMD EPYC, Intel Xeon).", "r²SCAN+rVV10 force constants in VASP, 4 runs (96 to 99 atoms): 501 to 842 s each on 16 vCPUs (AMD EPYC, Intel Xeon).", "r²SCAN+rVV10 elastic constants in VASP, 5 runs (96 to 104 atoms): 812 to 1,211 s each on 16 vCPUs (AMD EPYC, Intel Xeon).", "HSE06 levels in VASP, 4 runs (96 to 99 atoms): 160 to 189 s each on 16 vCPUs (AMD EPYC).", "r²SCAN optical spectrum in VASP, 4 runs (96 to 99 atoms): 355 to 520 s each on 16 vCPUs (AMD EPYC).", "r²SCAN+rVV10 elastic constants in VASP, with no result: 829 s on 16 vCPUs (Intel Xeon)."]}